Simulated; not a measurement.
{"formula": "TlHoSe2", "space_group": "R-3m", "property": "infrared spectrum", "method": {"name": "r²SCAN+rVV10, from the harmonic vibrations at Γ and the Born charges, with the response to a field in r²SCAN", "program": "our DFT code", "known_error": "In our tests of r²SCAN on 200 measured infrared and Raman lines of 41 crystals, half of the frequencies were within 1.6% and nine in ten within 7%, soft ones worst, but no intensity was compared with a measurement; none of those tests used our PAW files with 4f in the core."}, "notes": ["By symmetry, the optical modes are A1g + Eg, seen in Raman spectra alone; and 2A2u + 2Eu, seen in infrared spectra alone.", "Only a few kinds of bond are examined in naming a mode's motion, so it may also stretch others.", "The lines are at their harmonic, transverse frequencies. Stability away from Γ wasn't calculated. Intensities are areas, averaged over directions and for a mole of the formula as it's written. A relative one has the largest as 100, and is null where symmetry forbids the line. Brackets give the direction of the field that is absorbed. Only the main shares of the kinetic energy are given.", "The values leave out spin–orbit coupling.", "The remaining notes are on the crystal's structure and ground state.", "Ho is calculated as trivalent, with its 4f electrons held in the core, so their moment and levels are left out. Its PAW file is pslibrary's, regenerated with an added f projector that was set by agreement with VASP.", "The gap in r²SCAN+rVV10 is typically 20 to 30% too narrow, by our tests.", "With spin–orbit coupling a gap in r²SCAN+rVV10 is usually too narrow, so it needn't be nearer the real one than the gap without.", "The ground state's values with spin–orbit coupling are our DFT code's without it, plus the changes that VASP finds in r²SCAN, since our DFT code can't add it with our PAW files that hold 4f electrons in the core."], "caution": "The crystal's structure or ground state is in some doubt; see the notes after the results.", "structure": {"cell": {"a": 4.108, "c": 23.094}, "sites": [["Tl", "3a", 0, 0, 0], ["Ho", "3b", 0, 0, 0.5], ["Se", "6c", 0, 0, 0.2349]], "relaxed_in": "r²SCAN+rVV10", "starting_structure": "a calculated one from the Materials Project"}, "values": {"infrared_active_lines": 4, "strongest_line_cm-1": 127, "its_intensity_km_per_mol": 644, "total_intensity_km_per_mol": 985, "highest_polar_longitudinal_frequency_cm-1": 200, "lines": [{"frequency_cm-1": 44, "symmetry": "Eu (⊥ c)", "relative_intensity": 3, "raman_active": false, "kinetic_energy": "Tl 61%, Ho 25%"}, {"frequency_cm-1": 67, "symmetry": "A2u (∥ c)", "relative_intensity": 22, "raman_active": false, "kinetic_energy": "Tl 59%, Se 33%"}, {"frequency_cm-1": 127, "symmetry": "Eu (⊥ c)", "relative_intensity": 100, "raman_active": false, "kinetic_energy": "Se 56%, Ho 44%", "motion": "stretches Ho–Se"}, {"frequency_cm-1": 133, "symmetry": "Eg", "relative_intensity": null, "raman_active": true, "kinetic_energy": "Se 100%"}, {"frequency_cm-1": 165, "symmetry": "A2u (∥ c)", "relative_intensity": 27, "raman_active": false, "kinetic_energy": "Ho 60%, Se 37%", "motion": "stretches Ho–Se"}, {"frequency_cm-1": 168, "symmetry": "A1g", "relative_intensity": null, "raman_active": true, "kinetic_energy": "Se 100%"}]}, "ground_state": {"method": "r²SCAN+rVV10", "program": "our DFT code", "energy_above_hull_meV_per_atom": 0, "magnetic_order_without_4f_moments": "none"}, "notes_on_the_results": {"notes": ["The Born charges, as means over directions and each element's atoms, are 2.20 for Tl, 3.73 for Ho and −2.97 for Se. A line's dipole needn't follow from the mean Born charges, since their principal values run from 1.69 to 3.24 for Tl and from 2.77 to 4.21 for Ho.", "The remaining notes are on the crystal's structure and ground state.", "The ground state's band edges weren't searched for again with spin–orbit coupling, so its gap with that may be too wide."]}, "run_times": {"this_property": ["Our DFT code, r²SCAN+rVV10 finite-difference Γ-point phonons with their ground state (4 atoms, 196 k-points): 63 s on 16 vCPUs (AMD EPYC).", "Our DFT code, r²SCAN DFPT permittivity and Born charges with their ground state (4 atoms, 196 k-points, 256-point k-mesh for the field's response in a reduced basis, 2,376-point k-mesh for the sum of the electric susceptibility): 2.7 min on 4 vCPUs (AMD EPYC).", "Together these used 28 vCPU-minutes."]}}